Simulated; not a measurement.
{"formula": "Co2FeGa", "space_group": "Fm-3m", "property": "magnetic ground state among collinear orders", "method": {"name": "r²SCAN", "program": "dft", "known_error": "On metals of V to Ni other than oxides and halides in our tests, it told rightly whether a magnet has a net moment or is an antiferromagnet in 82 of 96, made strong magnets' net moments 14% too large on average, and gave moments to 13 of 22 that have no magnetic order."}, "notes": ["The moments are spins alone, and a site's is that within a sphere whose radius is about 0.4 of its atom's shortest bond.", "The polarisation is averaged over about 0.1 eV.", "Moments that are too large can reverse the polarisation's sign, as they do in iron.", "In our tests r²SCAN made most magnetic metals' net moments too large, a few by over half. A weak moment can be several times too large, and even a large one may not be real."], "caution": "Some of these results are doubtful; see the notes after them.", "structure": {"cell": {"a": 5.671}, "sites": [["Co", "8c", 0.25, 0.25, 0.25], ["Fe", "4a", 0, 0, 0], ["Ga", "4b", 0.5, 0.5, 0.5]], "relaxed_in": "r²SCAN", "starting_structure": "a measured one from the Crystallography Open Database"}, "values": {"magnetic_order": "ferromagnetic", "kind_of_order_is_decided_in_this_method": true, "net_moment_μB_per_formula_unit": 5.16, "magnetisation_T": 1.32, "site_moments_μB": {"Co": 1.32, "Fe": 2.95, "Ga": -0.07}, "spin_polarisation_at_fermi_level_percent": 6, "list_of_orders": [{"order": "parallel spins", "energy_meV_per_magnetic_atom": 0}, {"order": "spins opposed in 1/4 of the Co–Fe pairs at 2.46 Å and 1/3 of the Co–Co pairs at 2.84 Å", "energy_meV_per_magnetic_atom": 140}, {"order": "spins opposed in 1/4 of the Co–Fe pairs at 2.46 Å and half of the Co–Co pairs at 2.84 Å", "energy_meV_per_magnetic_atom": 156}]}, "measured": ["The measured net moment is 5.04 μB per formula unit (quoted by Kandpal et al., arXiv:cond-mat/0611179, 2006).", "A measured moment includes the orbital part, which a calculation without spin–orbit coupling leaves out.", "Measured: saturation moment per atom 1.292 μB.", "Measured: saturation moment per atom 1.26 μB.", "Measured: saturation moment per atom 1.29 μB (at 4.2 or 5 K)."], "ground_state": {"method": "r²SCAN", "program": "dft", "energy_above_hull_meV_per_atom": 0}, "notes_on_the_results": {"notes": ["By their coarse meshes of k-points, the list's energies can be several meV off.", "This is the lowest state found from nine collinear starts. The list's distances and energies, per Co or Fe atom, are from rougher runs with fewer k-points, on the structure relaxed from parallel spins. With the two compared states relaxed and with the full k-points, the best other state of short period lies 150 meV per Co or Fe atom higher. An order that turns over less often, as with two layers up and two down, lies closer to parallel spins, at +128 meV per Co or Fe atom with the full k-points, but isn't counted as the best other state. The list leaves out further states, from +242 up.", "It isn't a half-metal: the minority spin has a gap of 0.65 eV, but the Fermi level lies 0.25 eV below it."]}}